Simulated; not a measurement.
{"formula": "Cu5Au6Zn", "space_group": "P2/m", "property": "orbital make-up of the electronic states", "method": {"name": "r²SCAN, with Löwdin's projections of the states", "program": "our DFT code", "known_error": "In our tests on 61 crystals, our DFT code and VASP agreed within 0.05 eV on a centre and 1 point on a share nine times in ten, but another choice of orbitals often changes a share by 10 to 60% of itself, and typically moves a centre by 0.1 eV, or by 0.3 for an early metal's d and 0.7 for a metal's p."}, "notes": ["Our DFT code projects the states on free atoms' orbitals, made orthogonal by Löwdin's method, and our own script averages over energy, so counts and shares are approximate.", "A shell's centre is the mean energy of the middle 80% of its filled states, over all its element's atoms, and its marks are the means around their 10% and 90% points. Its count includes its share of the bonds, so a formally empty shell has one too.", "In our tests against measurement (in arXiv:1505.05245 and arXiv:2007.11150), r²SCAN put the d states of Zn and Cd 1.6 to 3.2 eV too high.", "Energies are from the Fermi level, and states are counted down to −12 eV, or −17 for Zn 3d. A shell may have gaps between its marks, so its centre is a mean and needn't be a level. Weight in a distant band can pull a mark far out, and the centre too.", "Densities of states are of both spins, and are converged to about 5%, except beside narrow peaks and in dips. Those at the Fermi level are averaged over about 0.1 eV, so beside a steep edge they take in its tail.", "These states are calculated without spin–orbit coupling, which would split Au 5d."], "caution": "Some of these results are doubtful; see the notes after them.", "values": {"filled_shells": {"Cu 3d": {"electrons_per_atom": 9.8, "centre_eV": -2.56, "lower_mark_eV": -4.5, "upper_mark_eV": -1.8}, "Au 5d": {"electrons_per_atom": 9.8, "centre_eV": -4.93, "lower_mark_eV": -6.6, "upper_mark_eV": -2.6}, "Zn 3d": {"electrons_per_atom": 10.0, "centre_eV": -7.84, "lower_mark_eV": -8.1, "upper_mark_eV": -6.5}}, "states_at_the_fermi_level_per_eV_per_atom": 0.29, "mean_states_per_eV_per_atom_in_ranges_from_the_fermi_level": {"−1.5 to 0 eV": 0.31, "−0.3 to 0 eV": 0.29, "0 to 0.3 eV": 0.28, "0 to 1.5 eV": 0.26}, "shares_at_the_fermi_level_percent": {"Au 5d": 15, "Cu 3d": 15, "the rest": 70}, "states_at_the_fermi_level_per_eV_per_atom_of_its_element": {"Cu 3d": 0.1, "Au 5d": 0.089, "Zn 3d": 0.006}}, "structure": {"cell": {"a": 4.552, "b": 5.783, "c": 6.766, "beta": 98}, "sites": [["Cu", "1a", 0, 0, 0], ["Cu", "2m", 0.3354, 0, 0.6664], ["Cu", "2n", 0.3364, 0.5, 0.664], ["Au", "2j", 0.5, 0.2488, 0], ["Au", "4o", 0.1648, 0.249, 0.3339], ["Zn", "1b", 0, 0.5, 0]], "relaxed_in": "r²SCAN", "starting_structure": "a calculated one from the Alexandria database"}, "ground_state": {"method": "r²SCAN", "program": "our DFT code", "energy_above_hull_meV_per_atom": 0, "magnetic_order": "none"}, "notes_on_the_results": {"notes": ["Within 1.5 eV of the Fermi level the density of states, per eV and atom and averaged over about 0.1 eV, is highest (0.49) at the lower end of that range. Within 1.5 eV of the Fermi level it is lowest (0.24) at +1.10 eV.", "The rest of the states lies in shells that aren't named, such as most elements' outer s, or in no orbital, as between the atoms. At the Fermi level it is so large that the named shells are a poor description. Most metals' empty p shells aren't projected on, so their neighbours' counts and shares take in part of that weight."]}, "run_times": {"this_property": ["Our DFT code, r²SCAN single point with density of states (12 atoms, 288 k-points, 1,800-point k-mesh for the density of states): 75 s on 16 vCPUs (AMD EPYC)."]}}